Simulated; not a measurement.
{"formula": "BaSrF4", "space_group": "I4_1/amd", "property": "Seebeck coefficient against doping and temperature", "of": {"carriers": "holes"}, "method": {"name": "Boltzmann equation at a constant relaxation time, on HSE06's bands with spin–orbit coupling, as our own script fitted them to its levels and r²SCAN's", "program": "The DFT code and BoltzTraP2 26.3.1", "known_error": "In our only tests with gaps over 1 eV in r²SCAN, on three oxides and TiCoSb, whose gaps reach 2.2 eV, it fell short of all 14 measured coefficients, typically by a third."}, "notes": ["BoltzTraP2 interpolated the bands from 83 k-points that symmetry leaves distinct, and misses further points near the edges by about 2 meV.", "Each mass is that of one parabolic band with as many holes and the same conductivity or Seebeck coefficient.", "The values without an axis are for grains of all orientations side by side.", "While one sign of carrier conducts, the coefficient depends on how the relaxation time changes with energy, and not on its length. The second set of values has scattering in proportion to the density of states, which in doped crystals missed measurements by more, nearly always falling short, and sometimes had the wrong sign.", "Doping only moves the Fermi level in the static crystal's bands, which is crude at 10²¹ per cm³. Phonon drag and polarons are left out, and whether the crystal can be so doped or so heated isn't calculated.", "The remaining notes are on the crystal's structure and ground state.", "The gap of a halide in r²SCAN is typically 25 to 35% too narrow, by our tests."], "caution": "Some of these results are doubtful; see the notes after them.", "structure": {"origin_choice": 2, "cell": {"a": 6.012, "c": 11.922}, "sites": [["Ba", "4a", 0, 0.75, 0.125], ["Sr", "4b", 0, 0.25, 0.375], ["F", "16f", 0.2665, 0, 0]], "relaxed_in": "r²SCAN", "starting_structure": "a calculated one from the Alexandria database"}, "values": {"net_doping_per_cm3": [1e+18, 1e+19, 1e+20, 1e+21], "seebeck_coefficient_microvolt_per_K": {"300 K": [822, 624, 426, 228], "600 K": [871, 673, 474, 275], "900 K": [907, 709, 510, 312]}, "seebeck_coefficient_with_scattering_by_density_of_states_microvolt_per_K": {"300 K": [780, 582, 384, 192], "600 K": [852, 654, 456, 259], "900 K": [894, 696, 498, 300]}, "seebeck_coefficient_by_axis_microvolt_per_K": {"a": {"300 K": [821, 623, 424, 227], "600 K": [866, 667, 469, 270], "900 K": [897, 699, 501, 302]}, "c": {"300 K": [868, 670, 472, 278], "600 K": [974, 777, 579, 382], "900 K": [1014, 816, 617, 419]}}, "conductivity_over_relaxation_time_1e18_per_ohm_m_s": {"300 K": [0.0041, 0.041, 0.41, 3.9], "600 K": [0.0026, 0.026, 0.26, 2.5], "900 K": [0.0019, 0.019, 0.19, 1.8]}, "conductivity_over_relaxation_time_by_axis_1e18_per_ohm_m_s": {"a": {"300 K": [0.006, 0.06, 0.59, 5.6], "600 K": [0.0037, 0.037, 0.37, 3.5], "900 K": [0.0026, 0.026, 0.26, 2.5]}, "c": {"300 K": [0.00032, 0.0032, 0.032, 0.32], "600 K": [0.00038, 0.0038, 0.038, 0.38], "900 K": [0.00045, 0.0046, 0.046, 0.46]}}, "fermi_level_below_the_valence_band_top_eV": {"300 K": [-0.19, -0.13, -0.07, -0.01], "600 K": [-0.44, -0.32, -0.2, -0.08], "900 K": [-0.7, -0.52, -0.34, -0.16]}, "conductivity_mass_in_electron_masses": {"300 K": [6.9, 6.9, 6.9, 7.3], "600 K": [11, 11, 11, 11], "900 K": [15, 15, 15, 16]}, "seebeck_mass_in_electron_masses": {"300 K": [13, 13, 13, 12], "600 K": [9.3, 9.3, 9.3, 9.0], "900 K": [8.2, 8.2, 8.2, 8.0]}, "highest_power_factor_over_relaxation_time_1e10_W_per_m_K2_s": {"300 K": 20, "600 K": 19, "900 K": 18}, "doping_at_that_power_factor_per_cm3": {"300 K": 1e+21, "600 K": 1e+21, "900 K": 1e+21}, "seebeck_coefficient_at_that_power_factor_microvolt_per_K": {"300 K": 228, "600 K": 275, "900 K": 312}, "gap_of_these_bands_eV": 8.74}, "ground_state": {"method": "r²SCAN", "program": "dft", "energy_above_hull_meV_per_atom": 14, "magnetic_order": "none"}, "notes_on_the_results": {"notes": ["The holes are so heavy that they may hop rather than move in bands, which the calculation assumes.", "The bands are r²SCAN's, corrected by a fit to HSE06's own levels at 50 k-points. Near the edges the fit misses a point that is left out of it by about 3 meV, on average.", "The bands have a gap of 8.74 eV, against a gap of 7.38 eV in r²SCAN with spin–orbit coupling.", "Within 0.3 eV of their top, the valence bands have maxima at the zone-boundary point k = (0.5, 0, 0.5) (2 valleys), at the zone-boundary point k = (0.5, 0.5, 0) (2 valleys, shared by 2 bands, 0.02 eV lower), at the zone-boundary point k = (0.5, 0, 0.5) (2 valleys, 0.03 eV lower), at a point near k = (0.42, 0.26, 0.32) (one valley, 0.15 eV lower) and further off at other points. Here k is in the reciprocal axes of the conventional cell. Valleys with a barrier of under 15 meV between them count as one.", "The highest power factor is sought among the dopings of 10¹⁷ to 10²¹ per cm³ that give the coefficient the carriers' own sign, and leave the Fermi level within 0.5 eV of the gap. At 300, 600 and 900 K it is still rising at one of those limits."]}, "run_times": {"this_property": ["r²SCAN+SOC single point with band energies, 5 runs (12 atoms, 75 k-points): from 12 s (bands at 16 k-points) to 28 s (bands at 76 k-points) on 16 vCPUs (Intel Xeon), summing to 81 s.", "Gaussian-process model of a hybrid's correction to the bands, 3 runs: 1 to 2 s each on 4 vCPUs (AMD EPYC), summing to 5 s.", "HSE06+SOC single point with band energies, 2 runs (12 atoms, 16 k-points, light settings): 2.4 min (bands at 25 k-points) and 2.4 min (bands at 20 k-points) on 16 vCPUs (Intel Xeon).", "BoltzTraP2, band interpolation and Boltzmann transport (12 atoms, 22 bands, 83 irreducible k-points): 8 s on 4 vCPUs (AMD EPYC).", "BoltzTraP2, band interpolation and search for valleys (12 atoms, 22 bands, 83 irreducible k-points): 3 s on 4 vCPUs (AMD EPYC).", "Together these used 1.7 vCPU-hours."]}}